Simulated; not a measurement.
{"formula": "Ca(OH)Cl", "space_group": "P6_3mc", "property": "point defect", "of": {"defect": "S on Cl's site"}, "method": {"name": "HSE06 supercell at one k-point, with the atoms held where r²SCAN left them after a search in PBEsol, and corrected for its size", "program": "VASP 6.6.1, with our DFT code for the band gap and the permittivities, and pydefect 0.10.1 for the correction"}, "notes": ["Charges from +3 to −1 were calculated, in a supercell of 56 atoms whose images lie 10.2 Å apart. There, at one mean-value k-point, away from Γ, VASP relaxed 19 defect structures with PBEsol, and then, with r²SCAN, the best at each charge that the defect held. A relaxation stops, often at its first step in the second functional, once it is predicted to gain under 4 meV more in the first or 8 meV in the second, and that gain is counted. One that runs out of steps may have up to 50 meV left. The size correction (after Kumagai and Oba) uses a static permittivity of 6.2 to 7.0 by axis.", "The remaining notes are on the crystal's structure and ground state.", "The gap in r²SCAN is typically 20 to 30% too narrow, by our tests."], "caution": "Some of these results are doubtful; see the notes after them.", "values": {"host_band_gap_eV": 6.89, "stable_charges": [3, 1, 0, -1], "further_charges_may_be_stable": true, "transition_levels": [{"charges": "+3/+1", "above_valence_band_eV": 1.51, "below_conduction_band_eV": 5.39}, {"charges": "+1/0", "above_valence_band_eV": 2.27, "below_conduction_band_eV": 4.62}, {"charges": "0/-1", "above_valence_band_eV": 2.66, "below_conduction_band_eV": 4.23}]}, "structure": {"cell": {"a": 3.866, "c": 9.81}, "sites": [["Ca", "2b", "1/3", "2/3", 0], ["O", "2a", 0, 0, 0.0667], ["H", "2a", 0, 0, 0.1652], ["Cl", "2b", "1/3", "2/3", 0.3164]], "relaxed_in": "r²SCAN", "starting_structure": "a calculated one from the Materials Project"}, "ground_state": {"method": "r²SCAN", "program": "our DFT code", "energy_above_hull_meV_per_atom": 0, "magnetic_order": "none"}, "notes_on_the_results": {"notes": ["VASP then ran HSE06 on five of the defect's structures and on the perfect cell, with the atoms held. Those are the states that were stable in r²SCAN or might become so, and the hybrid hasn't tested any other charge. The valence-band top is the perfect cell's highest level, moved by r²SCAN's step from its k-point to the true top, and the gap of 6.9 eV is HSE06's by our DFT code.", "As the Fermi level rises through the gap, the defect's charge goes from +3 to +1, then 0, then −1. (+3/+1) lies 1.51 eV above the valence-band top and 5.39 eV below the conduction-band bottom. It takes more than one electron at once (negative U), and there the charge +2 lies 0.22 eV higher. (+1/0) lies 2.27 eV above the valence-band top and 4.62 eV below the conduction-band bottom. (0/−1) lies 2.66 eV above the valence-band top and 4.23 eV below the conduction-band bottom.", "Counting from the valence-band top, the study from r²SCAN's energies, in the same gap, has (+3/+1) at 1.35 eV; (+1/0) at 1.97 eV; (0/−1) at 2.64 eV.", "At a charge of −1, it has 3 H at 2.45 Å and 4 Ca at 2.78 to 2.90 Å, where Cl had 3 H at 2.68 Å and 4 Ca at 2.87 to 3.10 Å. At a charge of 0, with one unpaired electron and 87% of the atoms' spin on one S, it has 3 H at 2.58 to 2.63 Å and 4 Ca at 2.91 to 3.04 Å, where Cl had 3 H at 2.68 Å and 4 Ca at 2.87 to 3.10 Å. At a charge of +1, it has 1 O at 1.76 Å, 3 H at 2.17 to 2.75 Å and 3 Ca at 2.90 to 3.02 Å, where Cl had 3 H at 2.68 Å and 4 Ca at 2.87 to 3.10 Å (of which 1 Ca is now 3.56 Å away), and lies 0.6 Å off the site, and one O atom has moved 1.0 Å towards the defect's site. At a charge of +3, it has 2 O at 1.65 Å, 2 H at 2.15 to 2.25 Å and 1 Ca at 2.86 Å, where Cl had 3 H at 2.68 Å and 4 Ca at 2.87 to 3.10 Å (of which 3 Ca are now 3.64 to 4.62 Å away and 1 H is now 2.95 Å away), and lies 1.7 Å off the site, and one O atom has moved 1.7 Å towards the defect's site.", "At a charge of +3 at least one starting structure didn't settle, or rearranged the whole cell, and is left out.", "No charge more positive than +3 was calculated, though it may reach one, so a level may be missing. Only the nearest neighbours are listed, so longer bonds may be left out.", "HSE06 often makes so wide a gap too narrow, by a few tenths of an eV or, in the widest, by over 2 eV, so levels may lie further from one edge or both than is given, and one just inside the true gap may be missed."], "on_the_method": {"known_error": "Only two deep acceptors' levels were checked, which were 0.06 and 0.13 eV deeper than measured."}}, "run_times": {"this_property": ["Our DFT code, r²SCAN single point (8 atoms, 108 k-points): 7 s on 4 vCPUs (Intel Xeon).", "Our DFT code, HSE06 single point with band energies (8 atoms, 50 k-points, bands at 1 k-point): 7 s on 16 vCPUs (AMD EPYC).", "Our DFT code, r²SCAN single point with band energies (8 atoms, 192 k-points, bands at 4 k-points): 8 s on 4 vCPUs (Intel Xeon).", "Our DFT code, r²SCAN DFPT Γ-point phonons, permittivity and Born charges with their ground state (8 atoms, 108 k-points, further k-points of its own for the field's response): 23 s on 4 vCPUs (AMD EPYC).", "pydefect, finite-size charge corrections, 26 runs: 1 to 3 s each on 4 vCPUs, summing to 43 s.", "Its runs, timed or not, include those on the perfect crystal, and the semilocal search for the defect's structures."]}}